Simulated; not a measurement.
{"formula": "CuNiS2", "space_group": "P-4m2", "property": "electric field gradients and quadrupole couplings", "method": {"name": "r²SCAN", "program": "our DFT code", "known_error": "In our tests on 74 crystals, none a known magnet or with a U, 83 quadrupole couplings lay typically 10% from the measured ones, but small ones can be far off, and in four salts with nearly degenerate d orbitals Fe's Mössbauer splittings were mostly 1.6 to 3 times too large."}, "notes": ["The gradients are for atoms at rest. Vzz is the tensor's principal value of largest size. A coupling is the size of eQVzz/h, for the isotope's tabulated quadrupole moment Q (Stone, IAEA, INDC(NDS)-0833, 2021).", "The gradient at Ni is less sure than the known error says. In our repeats of gradients over 0.3 × 10²¹ V/m² that passed our other checks, our DFT code's and VASP's sizes differed by over a quarter at 17 of 48 sites of Ni and 12 of 44 of Ir, against 4% of all others.", "The remaining notes are on the crystal's structure and ground state.", "Without a U, r²SCAN can turn an insulating sulfide or selenide with moments into a metal, as r²SCAN did GaV₄S₈ in our tests, though most such metals had no gap in HSE06 either.", "r²SCAN can give a metal moments that are too large, or that the real one lacks, and can choose the wrong order."], "caution": "Some of these results are doubtful; see the notes after them.", "structure": {"cell": {"a": 3.628, "c": 5.108}, "sites": [["Cu", "1a", 0, 0, 0], ["Ni", "1c", 0.5, 0.5, 0.5], ["S", "2g", 0, 0.5, 0.2608]], "relaxed_in": "r²SCAN", "starting_structure": "a calculated one from the Alexandria database"}, "values": {"sites": {"Cu": {"Vzz_1e21_V_per_m2": -0.9, "asymmetry": 0.0, "Vzz_axis": "along c", "isotope": "63Cu", "quadrupole_coupling_size_MHz": 4.76, "highest_NQR_line_MHz": 2.38}, "Ni": {"Vzz_1e21_V_per_m2": -0.52, "asymmetry": 0.21, "isotope": "61Ni", "quadrupole_coupling_size_MHz": 2.03, "highest_NQR_line_MHz": 1.03}, "S": {"Vzz_1e21_V_per_m2": 2.54, "asymmetry": 0.47, "isotope": "33S", "quadrupole_coupling_size_MHz": 4.26, "highest_NQR_line_MHz": 2.21}}}, "ground_state": {"method": "r²SCAN", "program": "our DFT code", "energy_above_hull_meV_per_atom": 32, "magnetic_order": "antiferromagnetic"}, "notes_on_the_results": {"notes": ["By Löwdin's projections, Cu's d orbitals hold 9.63 electrons, and dxy + dx²−y² − (dxz + dyz)/2 − dz² is +0.01, with z along the axis of Vzz. These counts move charge from anions to cations, so they compare only between sites with like neighbours, and to about 0.03 electron. A positive imbalance makes Vzz more positive, but uneven p orbitals, which aren't counted, often outweigh it.", "At Ni and S, a coarser mesh of k-points may change the gradient by up to a quarter, or by 0.04 × 10²¹ V/m² where it is small.", "The gradients are those of the magnetic state, whose order, uneven filling of the orbitals or slight distortion can give a site a gradient or an asymmetry that the structure's symmetry forbids. Where it makes a site's atoms differ, the largest is given. Vzz runs from −0.90 to −0.31 at Cu and from +2.17 to +2.54 at S. An NQR line leaves out the hyperfine field of that order, which would split it.", "The remaining notes are on the crystal's structure and ground state.", "Another structure of this formula, one from Alexandria in space group Cmc2_1, lies 12 meV per atom below the crystal."]}, "run_times": {"this_property": ["Our DFT code, r²SCAN single point with electric field gradients, 2 runs (16 atoms, spin-polarised): 70 s (392 k-points) and 1.7 min (800 k-points) on 16 vCPUs (Intel Xeon).", "Our DFT code, r²SCAN single point (16 atoms, 800 k-points, spin-polarised): 1.7 min on 16 vCPUs (Intel Xeon).", "Together these used 74 vCPU-minutes."]}}